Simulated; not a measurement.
{"formula": "C10H6Cl3NO2S", "space_group": "P-1", "property": "band gap", "method": {"name": "HSE06, without phonons or spin–orbit coupling, but for the values that name the coupling", "program": "dft", "known_error": ""}, "notes": ["Coordinates of k are in the reciprocal axes of the conventional cell."], "values": {"band_gap_eV": 2.1, "gap_type": "indirect, but nearly direct", "valence_top_at": "zone-boundary point k = (0, 0, 0.5)", "conduction_bottom_at": "zone-boundary point k = (0, 0.5, 0)", "least_direct_gap_eV": 2.13, "least_direct_gap_at": "zone-boundary point k = (0, 0.5, 0)", "band_gap_with_spin_orbit_eV": 2.1}, "structure": {"cell": {"a": 5.493, "b": 8.468, "c": 12.141, "alpha": 97.44, "beta": 89.58, "gamma": 91.64}, "sites": [["C", "2i", 0.0156, 0.3563, 0.2262], ["C", "2i", 0.0516, 0.2823, 0.1109], ["C", "2i", 0.0716, 0.7538, 0.0813], ["C", "2i", 0.0815, 0.8397, 0.2673], ["C", "2i", 0.1021, 0.6851, 0.9718], ["C", "2i", 0.1107, 0.0824, 0.7727], ["C", "2i", 0.1265, 0.1328, 0.8888], ["C", "2i", 0.1641, 0.3785, 0.4087], ["C", "2i", 0.1946, 0.7405, 0.1783], ["C", "2i", 0.3607, 0.3121, 0.4731], ["H", "2i", -0.0176, 0.3522, 0.4396], ["H", "2i", 0.1854, 0.5072, 0.409], ["H", "2i", 0.2483, 0.6034, 0.9488], ["H", "2i", 0.3373, 0.1833, 0.4705], ["H", "2i", 0.3518, 0.3651, 0.56], ["H", "2i", 0.4602, 0.6603, 0.5603], ["O", "2i", 0.1403, 0.5484, 0.7443], ["O", "2i", 0.1784, 0.3055, 0.2943], ["N", "2i", 0.2881, 0.0888, 0.9558], ["S", "2i", 0.2935, 0.1567, 0.0869], ["Cl", "2i", 0.1667, 0.8564, 0.402], ["Cl", "2i", 0.3001, 0.9544, 0.6978], ["Cl", "2i", 0.4361, 0.6243, 0.1944]], "relaxed_in": "r²SCAN+rVV10", "starting_structure": "a measured one from the Crystallography Open Database"}, "ground_state": {"method": "r²SCAN+rVV10", "program": "dft", "energy_above_hull_meV_per_atom": 317, "band_gap_eV": 1.51, "magnetic_order": "none"}, "notes_on_the_results": {"notes": ["Spin–orbit coupling doesn't change the gap in r²SCAN on this structure, and so is taken not to change HSE06's.", "The remaining notes are on the crystal's structure and ground state.", "Its volume ends 7% smaller than in the measured structure from which it began. The calculation leaves out thermal and zero-point expansion."]}, "run_times": {"this_property": ["HSE06 single point with band energies (46 atoms, 20 k-points, bands at 6 k-points): 27 s on 32 vCPUs (AMD EPYC).", "r²SCAN single point, 2 runs (46 atoms): 8 s (20 k-points) and 24 s (80 k-points) on 16 vCPUs (AMD EPYC).", "r²SCAN single point with band energies, 2 runs (46 atoms, 20 k-points): 13 s (bands at 22 k-points) and 18 s (bands at 52 k-points) on 16 vCPUs (AMD EPYC).", "r²SCAN+SOC single point with band energies (46 atoms, 20 k-points, with a search for the band edges over many further k-points): 43 s on 16 vCPUs (Intel Xeon).", "Together these used 43 vCPU-minutes.", "Of these, the runs added for a study of the band edges with spin–orbit coupling (methods run: r²SCAN, r²SCAN+SOC) used 28 vCPU-minutes.", "A calculation may also rest on runs that weren't added for it."]}}